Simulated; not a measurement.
{"formula": "MnO", "space_group": "P6_3mc", "property": "effective masses", "method": {"name": "r²SCAN+U without spin–orbit coupling or phonons, as the bare bands' conductivity masses, averaged over each edge's carriers at 300 K", "program": "The DFT code and BoltzTraP2 26.3.1", "known_error": "We have no test on magnets, whose masses depend strongly on the functional and the U."}, "notes": ["A carrier's mass is the harmonic mean over directions.", "The distance to the next band is the least at one k-point, among the states within 0.1 eV of the edge.", "The masses are averaged over magnetic domains.", "The moments are held in their order, which a real crystal may have lost at 300 K. Another order, even of nearly the same energy, can halve or double a heavy mass.", "These masses can depend strongly on the U, and with the same U two codes differed by a quarter in one of our tests. Real carriers in such a crystal may hop as small polarons, which are left out.", "The remaining notes are on the crystal's structure and ground state.", "In our tests on oxides of divalent Mn or Ni, the gap in r²SCAN with a U was mostly too narrow, by up to 1.8 eV.", "r²SCAN+U can choose the wrong magnetic order, or give one to a crystal that really has none."], "caution": "Some of these results are doubtful; see the notes after them.", "values": {"electron_mass_mₑ": 0.36, "electron_density_of_states_mass_mₑ": 0.35, "effective_density_of_conduction_states_at_300_K_per_cm3": 5.3e+18, "distance_to_the_next_conduction_band_of_its_spin_eV": 2.97, "hole_mass_mₑ": 2.5, "hole_masses_by_direction_mₑ": {"in the ab plane": 1.8, "along c": 21}, "hole_density_of_states_mass_mₑ": 7.3, "effective_density_of_valence_states_at_300_K_per_cm3": 5e+20, "distance_to_the_next_valence_band_of_its_spin_eV": 0.0}, "structure": {"cell": {"a": 3.363, "c": 5.431}, "sites": [["Mn", "2b", "1/3", "2/3", 0], ["O", "2b", "1/3", "2/3", 0.3781]], "relaxed_in": "r²SCAN+U (U = 1.7 eV on Mn)", "starting_structure": "a measured one from the Crystallography Open Database"}, "ground_state": {"method": "r²SCAN+U", "program": "dft", "energy_above_hull_meV_per_atom": 0, "magnetic_order": "antiferromagnetic"}, "notes_on_the_results": {"notes": ["The gap of these bands, 1.08 eV, is well under HSE06's, 1.96, so their edges may be other states than the real ones, or have other shapes.", "The magnetic cell is twice as large as the crystal's primitive cell. That folds the bands, so the next band can be the same one, brought from another wavevector.", "The remaining notes are on the crystal's structure and ground state.", "The lowest calculated mixture of competing phases rests on the fitted energy of Mn, with which that metal's compounds are usually off by 0.1 eV for each of its atoms, and seldom by over 0.3. Alloys and other metal-rich compounds of Mn are left out in r²SCAN+U, and one of them might lower the mixture.", "In its magnetic order, a distortion strains the crystal by up to 1.5% and shifts atoms by up to 0.06 Å, which is averaged out in the structure that is given."]}, "run_times": {"this_property": ["r²SCAN+U single point with band energies, 6 runs (8 atoms, 504 k-points, spin-polarised): from 14 s (bands at 254 k-points) to 22 s (bands at 320 k-points) on 16 vCPUs (AMD EPYC), summing to 1.8 min.", "BoltzTraP2, band interpolation and Boltzmann transport (8 atoms, 10 bands, 606 irreducible k-points): 35 s on 4 vCPUs (AMD EPYC).", "Together these used 30 vCPU-minutes."]}}